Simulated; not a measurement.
{"formula": "US2O9", "space_group": "P-1", "property": "relaxed structure and formation energy", "method": {"name": "r²SCAN", "program": "dft", "known_error": "On compounds of Pa to Cm in our tests, with or without rVV10, it missed over 50 measured formation enthalpies by 0.07 to 0.08 eV per atom and 147 volumes by 2.2% on average."}, "notes": ["A learned potential took the relaxation's first steps, and DFT finished it. No distortion of lower symmetry was looked for, except any that an order of spins or orbitals brings, so the crystal may be unstable against one.", "The values with spin–orbit coupling rest on a further run, with no atom moved. All the others leave it out. With Pa to Cm we haven't tested the coupling's effect on the formation energy against measurement, and it can differ much between functionals and between programs.", "The hull is built from a list of measured and predicted phases of these elements, in the same method. Most of those were relaxed by a learned potential and then loosely by DFT, which in a few left the potential's cell as it was.", "In our tests the cohesive energies of Th to Cm missed by up to 1 eV per atom.", "A label such as S1 counts that element's sites, in the structure's order.", "Our list of phases has no other structure of this formula, so none was compared.", "Uranium has no stable isotope, so this crystal is radioactive.", "Where empty 5f levels set the gap, that in r²SCAN can be far narrower than a hybrid functional's, and we haven't tested it against measurement.", "With spin–orbit coupling a gap in r²SCAN is usually too narrow, so it needn't be nearer the real one than the gap without."], "structure": {"cell": {"a": 6.549, "b": 6.877, "c": 8.052, "alpha": 87.43, "beta": 78.79, "gamma": 75.14}, "sites": [["U", "2i", 0.2051, 0.1984, 0.2524], ["S", "2i", 0.0179, 0.7491, 0.1499], ["S", "2i", 0.3928, 0.259, 0.6448], ["O", "2i", 0.0208, 0.2873, 0.0157], ["O", "2i", 0.0312, 0.7942, 0.5998], ["O", "2i", 0.0992, 0.5651, 0.2374], ["O", "2i", 0.1429, 0.8951, 0.1457], ["O", "2i", 0.2083, 0.1381, 0.7381], ["O", "2i", 0.3323, 0.3173, 0.4812], ["O", "2i", 0.3826, 0.4198, 0.7528], ["O", "2i", 0.4157, 0.908, 0.3739], ["O", "2i", 0.4416, 0.1927, 0.1057]], "relaxed_in": "r²SCAN", "before_relaxation": {"source": "a calculated one from the Materials Project", "space_group": "P-1", "cell": {"a": 6.507, "b": 6.837, "c": 8.01, "alpha": 87.54, "beta": 78.72, "gamma": 75.24}, "sites": [["U", "2i", 0.2054, 0.1989, 0.2526], ["S", "2i", 0.0191, 0.749, 0.149], ["S", "2i", 0.3944, 0.2601, 0.6444], ["O", "2i", 0.0196, 0.2875, 0.0168], ["O", "2i", 0.0353, 0.7931, 0.5971], ["O", "2i", 0.1013, 0.5647, 0.2358], ["O", "2i", 0.1432, 0.8961, 0.1455], ["O", "2i", 0.2081, 0.1395, 0.7382], ["O", "2i", 0.3337, 0.3175, 0.4806], ["O", "2i", 0.3845, 0.4216, 0.7521], ["O", "2i", 0.4148, 0.9079, 0.3739], ["O", "2i", 0.4462, 0.1926, 0.1035]]}}, "values": {"formation_energy_eV_per_atom": -1.97, "energy_above_hull_meV_per_atom": 0, "cohesive_energy_eV_per_atom": 5.05, "band_gap_eV": 2.72, "gap_is_direct": false, "least_direct_gap_eV": 2.75, "density_g_per_cm3": 4.31, "volume_Å3_per_atom": 14.33, "magnetic_order": "none", "formation_energy_with_spin_orbit_eV_per_atom": -1.972, "band_gap_with_spin_orbit_eV": 2.31, "least_direct_gap_with_spin_orbit_eV": 2.31, "dimensions_of_bonding": 3, "is_polar": false, "nearest_neighbours_Å": {"S–O": 1.42, "U–O": 1.75}, "neighbours": {"U": "7 O (2 at 1.75 and 5 at 2.41 to 2.45 Å, the nearest two 180° apart) [distorted UO₇ pentagonal bipyramid]", "S1": "4 O (1 at 1.44, 2 at 1.45 and 1 at 1.60 Å)", "S2": "4 O (1 at 1.42, 2 at 1.46 and 1 at 1.68 Å)", "O1, O3, O4, O6 and O8": "1 S at 1.44 to 1.46 Å and 1 U at 2.41 to 2.45 Å", "O2 and O9": "1 U at 1.75 Å", "O5": "2 S at 1.60 and 1.68 Å (123° apart)", "O7": "1 S at 1.42 Å"}, "lowest_mixture_of_other_formulas": [{"formula": "UO2(SO4)", "space_group": "P2_1/c", "share_of_atoms": 0.667, "formation_energy_eV_per_atom": -2.368, "structure_is_from": "the Materials Project"}, {"formula": "SO3", "space_group": "P2_1/c", "share_of_atoms": 0.333, "formation_energy_eV_per_atom": -1.117, "structure_is_from": "the Materials Project"}], "energy_above_that_mixture_meV_per_atom": -19}, "notes_on_the_results": {"notes": ["Through its 7 O, U shares corners with 5 S. Through its 4 O, S1 shares corners with 3 U and 1 S (S–O–S 123°). Through its 4 O, S2 shares corners with 2 U and 1 S (S–O–S 123°).", "The formation energy is relative to α-U, orthorhombic S₈ and O₂ molecules.", "The relaxed crystal is itself among the listed phases, one from the Materials Project, and the Materials Project or the COD lists a sample in its space group.", "No moments survive from a start with parallel spins.", "The band gap is indirect, from Γ to a point near k = (0.27, −0.15, 0.27). The least direct gap lies at Γ. Here k is in the reciprocal axes of the conventional cell."]}, "run_times": {"relaxation_and_ground_state": ["The learned potential PET-OMat, first guess at the structure, which DFT may not use (24 atoms): 8 s on 4 vCPUs (Intel Xeon).", "r²SCAN single point, 2 runs (24 atoms): 22 s (120 k-points) and 24 s (36 k-points, spin-polarised) on 16 vCPUs (AMD EPYC).", "r²SCAN single point (24 atoms, 18 k-points): 16 s on 4 vCPUs (AMD EPYC).", "r²SCAN relaxation (24 atoms, 36 k-points, 13 steps): 92 s on 16 vCPUs (AMD EPYC).", "r²SCAN single point with band energies, 2 runs (24 atoms, 36 k-points): 14 s (bands at 22 k-points) and 28 s (bands at 113 k-points) on 16 vCPUs (AMD EPYC).", "r²SCAN+SOC single point with band energies, 2 runs (24 atoms, 18 k-points): 75 s (bands at 14 k-points) and 17 min (with a search for the band edges over many further k-points) on 16 vCPUs (AMD EPYC).", "Together these used 5.6 vCPU-hours."]}}